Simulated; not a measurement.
{"formula": "CrMn2SnN", "space_group": "P4/mmm", "property": "magnetic moments under pressure", "method": {"name": "r²SCAN, from cells of slightly less and more volume with the shape and atoms relaxed, at 0 K", "program": "dft", "known_error": "In our tests of r²SCAN on three strongly magnetic metals, the net moment's fall with pressure was within 12% of the measured one in two of them, but three times too small in YFe₂, and in 29 crystals whose d ln m/d ln V was 1 or more, another meta-GGA found no magnetic order in half, and typically differed by a factor of two in the rest."}, "notes": ["r²SCAN can give V, Cr or Mn moments that are too large, or that the real metal lacks, and may then make it far too soft. In one test, on ten metals in which a third or more of the atoms were of those elements and had at least 1 μB, three bulk moduli were 24 to 43% below the measured ones, and the rest within 18%.", "The values leave out spin–orbit coupling.", "The remaining notes are on the crystal's structure and ground state.", "r²SCAN can give a metal moments that are too large, or that the real one lacks, and can choose the wrong order.", "r²SCAN's large moments on Mn made several metals' volumes over 5% too large in our tests."], "caution": "The crystal's structure or ground state is in some doubt; see the notes after the results.", "structure": {"cell": {"a": 4.098, "c": 4.136}, "sites": [["Cr", "1a", 0, 0, 0], ["Mn", "2e", 0, 0.5, 0.5], ["Sn", "1c", 0.5, 0.5, 0], ["N", "1b", 0, 0, 0.5]], "relaxed_in": "r²SCAN", "starting_structure": "a calculated one from the Alexandria database"}, "values": {"log_moment_slope_with_log_volume": 0.81, "hydrostatic_bulk_modulus_GPa": 98.8}, "ground_state": {"method": "r²SCAN", "program": "dft", "energy_above_hull_meV_per_atom": 52, "magnetic_order": "antiferromagnetic"}, "notes_on_the_results": {"notes": ["With 2% less and more volume (steps of 0.02 in ln V), and the shape and atoms relaxed, in the same magnetic order, the pressure changes by +2.05 and −1.91 GPa, which is a bulk modulus of 98.8 GPa. Each 1% of volume changes a by 0.34% and c by 0.33%.", "The integral of the spin density's size, which is 2.25 μB per atom, changes by −1.66% when squeezed and by +1.57% when stretched, so d ln m/d ln V is 0.81.", "The remaining notes are on the crystal's structure and ground state.", "In its magnetic order, a distortion shifts atoms by up to 0.07 Å, which is averaged out in the structure that is given."]}, "run_times": {"this_property": ["r²SCAN relaxation in a fixed cell, 5 runs (10 atoms, 576 k-points, spin-polarised): from 8 s (1 step) to 30 s (2 steps) on 16 vCPUs, summing to 87 s."]}}